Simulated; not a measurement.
{"material": "amorphous Ga₀.₅Si₀.₅O₁.₀₇N₀.₄₆ on 4H-SiC", "family": "amorphous insulators on GaN and silicon carbide", "design": {"channel": "4H-SiC", "host": "Si", "guest": "Ga", "share": 0.5, "nitrogen": 0.3}, "what": "one cell of amorphous Ga₀.₅Si₀.₅O₁.₀₇N₀.₄₆", "formula": "Ga25N23O53Si25", "method": "Quenched from the melt with the learned potential PET-MAD, which also gave the vibrations, and relaxed with its cell in r²SCAN (our DFT code). The gap with vibrations is from one snapshot, so its difference from the gap at rest is noisy. A gap is at Γ. It passes over one filled level for every 20 anions, and up to as many empty ones that are spread over fewer than ten atoms. The optical permittivity is from r²SCAN in VASP.", "check_against_measurements": {"summary": "Barriers for holes were compared with 18 photoemission values from three groups, mostly of simple oxides on GaN. A change of insulator within one group's values was 0.63 eV off, against 1.03 eV for predicting no change, but among the metal oxides alone it was hardly better than predicting no change. Barriers for electrons failed the same check (1.6 eV off, no better than no change), and oxynitrides, the interface's own dipole and the other properties are unchecked.", "properties": {"barrier for holes": {"bar": "missed, with an error in a change of 0.63 eV, where 0.5 was allowed and predicting no change gives 1.03", "least_change_taken_as_resolved": "0.65 eV"}}, "failed": {"barrier for electrons": "an error in a change of 1.63 eV, against a bar of 0.50 and 1.60 for predicting no change"}}, "known_limit": "Against 12 measured cases on GaN and SiC, ten of this method's conduction edges were within about 0.8 eV, as often high as low. MgO's was about 3 eV too low, and that of an oxide of Al and Ti 1.5 eV too high. So a change in the barrier for electrons between insulators was no better than predicting none.", "caveats": ["By our own rule, a cell is partly crystallised if its cations' strongest Bragg peak is over half a perfect crystal's. Glassy ones have 0.15 to 0.4 of it, and some lie between.", "The hybrid's gaps of these glasses can miss those of real films by about 2 eV either way. Silica's is 9.9 eV against a measured 8.9 (Afanas'ev and Stesmans, 2000), and MgO's barriers on GaN are 2.3 eV for holes and 0.1 for electrons, against a measured 1.2 and 2.8 (Supardan and colleagues, 2019)."], "quench_ps": 14.1, "partly_crystallised": false, "density_g_cm3": 3.481, "optical_permittivity_zz": 2.992, "gap_ev": {"r2scan": 2.983, "hse06": 3.988, "dielectric_dependent_pbe0": 5.5, "dielectric_dependent_pbe0_with_vibrations": 5.307}, "cations": {"Ga": {"anions_around": 3.96, "median_bond_angstrom": 1.894}, "Si": {"anions_around": 4.0, "median_bond_angstrom": 1.646}}, "largest_force_left_ev_angstrom": 0.031, "structure_from_learned_potential": {"lattice_angstrom": [[12.012, 0.0, 0.0], [0.0, 12.012, 0.0], [0.0, 0.0, 12.012]], "sites_fractional": [["O", 0.2734, 0.6863, 0.409], ["Si", 0.1973, 0.7008, 0.7654], ["O", 0.0048, 0.4518, 0.0119], ["Ga", 0.9917, 0.2677, 0.4961], ["O", 0.2441, 0.1931, 0.8163], ["O", 0.939, 0.0043, 0.5386], ["O", 0.8851, 0.1994, 0.0346], ["O", 0.8015, 0.9138, 0.1436], ["Ga", 0.2511, 0.7105, 0.0181], ["Ga", 0.9922, 0.6878, 0.1731], ["O", 0.1008, 0.5763, 0.4967], ["O", 0.5977, 0.5963, 0.8207], ["N", 0.6124, 0.3704, 0.8414], ["N", 0.7658, 0.8432, 0.8801], ["Si", 0.3877, 0.1817, 0.4806], ["O", 0.5537, 0.9452, 0.7715], ["Si", 0.5708, 0.4893, 0.2729], ["N", 0.2572, 0.9316, 0.3104], ["Ga", 0.0795, 0.8998, 0.0774], ["Ga", 0.0351, 0.4925, 0.3881], ["Ga", 0.13, 0.8554, 0.3407], ["Si", 0.1983, 0.9628, 0.7905], ["Si", 0.6, 0.6317, 0.58], ["Si", 0.9516, 0.6772, 0.7258], ["Ga", 0.6792, 0.9733, 0.8448], ["Ga", 0.795, 0.3412, 0.3574], ["O", 0.0639, 0.2291, 0.6241], ["Ga", 0.7896, 0.7393, 0.5541], ["Si", 0.4421, 0.8913, 0.8194], ["Ga", 0.5884, 0.3729, 0.5188], ["O", 0.8333, 0.3092, 0.2165], ["N", 0.0104, 0.2045, 0.8487], ["O", 0.4326, 0.4516, 0.7557], ["N", 0.0967, 0.8047, 0.4845], ["Ga", 0.9544, 0.6004, 0.9637], ["O", 0.7392, 0.497, 0.0032], ["O", 0.6881, 0.2932, 0.0462], ["O", 0.1171, 0.1329, 0.4367], ["O", 0.5536, 0.7946, 0.1488], ["Ga", 0.4305, 0.6918, 0.3937], ["Si", 0.7148, 0.3777, 0.9442], ["O", 0.4117, 0.057, 0.4269], ["N", 0.4619, 0.8393, 0.3537], ["O", 0.7293, 0.119, 0.1698], ["Ga", 0.8461, 0.1647, 0.8718], ["Ga", 0.4008, 0.4951, 0.0849], ["Si", 0.3673, 0.9296, 0.4088], ["Si", 0.7229, 0.5991, 0.0916], ["O", 0.7331, 0.0669, 0.5334], ["Si", 0.1657, 0.2411, 0.3658], ["N", 0.6039, 0.4952, 0.6187], ["O", 0.0326, 0.8258, 0.2239], ["N", 0.0901, 0.6535, 0.0445], ["O", 0.141, 0.0228, 0.8997], ["N", 0.8738, 0.6308, 0.8327], ["O", 0.6899, 0.6492, 0.4718], ["O", 0.8479, 0.1774, 0.6895], ["O", 0.2969, 0.2433, 0.3977], ["O", 0.2598, 0.654, 0.8697], ["Si", 0.1388, 0.1322, 0.1339], ["O", 0.9537, 0.8202, 0.7344], ["Si", 0.5638, 0.4836, 0.7558], ["Ga", 0.1768, 0.1309, 0.5799], ["Si", 0.1355, 0.1607, 0.8946], ["O", 0.8773, 0.484, 0.3892], ["N", 0.0842, 0.3485, 0.4044], ["O", 0.4025, 0.7904, 0.7385], ["O", 0.2512, 0.698, 0.6294], ["Ga", 0.9726, 0.3125, 0.9618], ["O", 0.4609, 0.2016, 0.7903], ["O", 0.6601, 0.2568, 0.6241], ["O", 0.1734, 0.8318, 0.7895], ["N", 0.3392, 0.9939, 0.7948], ["O", 0.0798, 0.639, 0.7407], ["O", 0.6373, 0.6796, 0.0138], ["Si", 0.5072, 0.7341, 0.0368], ["O", 0.9067, 0.0132, 0.8143], ["N", 0.3964, 0.6487, 0.06], ["N", 0.2305, 0.8569, 0.079], ["Si", 0.7712, 0.1896, 0.5793], ["Ga", 0.6212, 0.222, 0.7737], ["O", 0.9056, 0.6595, 0.6023], ["O", 0.4898, 0.2645, 0.4878], ["Ga", 0.7474, 0.556, 0.3636], ["O", 0.9649, 0.8583, 0.9698], ["O", 0.4733, 0.8294, 0.9396], ["N", 0.8532, 0.6694, 0.0859], ["N", 0.1394, 0.2257, 0.0221], ["Si", 0.7501, 0.0012, 0.2301], ["Ga", 0.2573, 0.3185, 0.0513], ["Ga", 0.8129, 0.8158, 0.0359], ["O", 0.2601, 0.0741, 0.1283], ["Si", 0.5213, 0.8892, 0.2375], ["Ga", 0.4417, 0.345, 0.8623], ["Ga", 0.046, 0.9075, 0.5848], ["Ga", 0.99, 0.1215, 0.7102], ["N", 0.841, 0.2581, 0.4788], ["N", 0.3264, 0.1548, 0.6091], ["N", 0.6522, 0.4167, 0.3765], ["Si", 0.35, 0.1331, 0.7474], ["Ga", 0.7213, 0.684, 0.8211], ["O", 0.2412, 0.4431, 0.1424], ["N", 0.6976, 0.1209, 0.8618], ["Si", 0.2958, 0.9489, 0.1688], ["N", 0.6815, 0.5714, 0.2218], ["N", 0.4758, 0.6898, 0.5497], ["O", 0.6806, 0.7153, 0.6644], ["O", 0.0441, 0.0393, 0.1271], ["O", 0.4842, 0.5632, 0.3435], ["Ga", 0.1114, 0.5117, 0.1157], ["Si", 0.175, 0.6848, 0.4991], ["O", 0.5064, 0.4304, 0.1739], ["O", 0.142, 0.2192, 0.2351], ["O", 0.831, 0.0194, 0.3378], ["Si", 0.7829, 0.2308, 0.1212], ["O", 0.8303, 0.3382, 0.8829], ["O", 0.43, 0.9621, 0.1682], ["Si", 0.3799, 0.7687, 0.609], ["Si", 0.8228, 0.9875, 0.469], ["Si", 0.9061, 0.8852, 0.8473], ["O", 0.7898, 0.8589, 0.4725], ["N", 0.3829, 0.3677, 0.9947], ["O", 0.6295, 0.9602, 0.2714], ["O", 0.3396, 0.8767, 0.5355], ["O", 0.0434, 0.562, 0.2487], ["N", 0.1196, 0.0136, 0.6772]]}, "structure_after_r2scan": {"lattice_angstrom": [[12.004, 0.051, -0.359], [0.051, 12.065, 0.023], [-0.359, 0.023, 11.921]], "sites_fractional": [["O", 0.2659, 0.6952, 0.4042], ["Si", 0.2007, 0.7, 0.765], ["O", 0.008, 0.4485, 0.0143], ["Ga", 0.9831, 0.2702, 0.5], ["O", 0.2432, 0.1903, 0.8171], ["O", 0.9315, 0.0024, 0.5482], ["O", 0.8921, 0.2018, 0.0374], ["O", 0.7992, 0.9078, 0.1453], ["Ga", 0.2505, 0.7122, 0.0221], ["Ga", 0.9996, 0.6847, 0.1734], ["O", 0.1061, 0.5737, 0.4966], ["O", 0.6024, 0.5975, 0.8155], ["N", 0.6113, 0.3714, 0.8387], ["N", 0.7681, 0.8411, 0.8776], ["Si", 0.3824, 0.1829, 0.4846], ["O", 0.5525, 0.9453, 0.7735], ["Si", 0.5683, 0.4945, 0.2677], ["N", 0.2631, 0.934, 0.315], ["Ga", 0.0809, 0.8994, 0.0809], ["Ga", 0.034, 0.4883, 0.3891], ["Ga", 0.1426, 0.8508, 0.3432], ["Si", 0.2008, 0.9616, 0.7928], ["Si", 0.5999, 0.6313, 0.5775], ["Si", 0.952, 0.6772, 0.7234], ["Ga", 0.6828, 0.9743, 0.8439], ["Ga", 0.7878, 0.343, 0.3559], ["O", 0.0592, 0.2222, 0.6264], ["Ga", 0.7834, 0.7452, 0.551], ["Si", 0.4445, 0.8921, 0.8231], ["Ga", 0.5851, 0.3747, 0.5154], ["O", 0.835, 0.3035, 0.2222], ["N", 0.0089, 0.1998, 0.8476], ["O", 0.4339, 0.4566, 0.7435], ["N", 0.0957, 0.8045, 0.4832], ["Ga", 0.956, 0.5963, 0.9647], ["O", 0.74, 0.4982, 0.0017], ["O", 0.6934, 0.2935, 0.0422], ["O", 0.1087, 0.1261, 0.4354], ["O", 0.5568, 0.7937, 0.1592], ["Ga", 0.4271, 0.6957, 0.3908], ["Si", 0.7191, 0.3787, 0.9423], ["O", 0.4187, 0.0595, 0.4374], ["N", 0.47, 0.8434, 0.3619], ["O", 0.7347, 0.1149, 0.1584], ["Ga", 0.8489, 0.1647, 0.8663], ["Ga", 0.3978, 0.4995, 0.0782], ["Si", 0.3755, 0.9333, 0.4153], ["Si", 0.725, 0.5983, 0.092], ["O", 0.7265, 0.0707, 0.5255], ["Si", 0.1529, 0.2351, 0.367], ["N", 0.6079, 0.4956, 0.6157], ["O", 0.04, 0.8227, 0.223], ["N", 0.0952, 0.6494, 0.0484], ["O", 0.1462, 0.0212, 0.9007], ["N", 0.8773, 0.6286, 0.8282], ["O", 0.6831, 0.6512, 0.4687], ["O", 0.8439, 0.1743, 0.6904], ["O", 0.2864, 0.2347, 0.3953], ["O", 0.2614, 0.6512, 0.874], ["Si", 0.1368, 0.1339, 0.1343], ["O", 0.9523, 0.8181, 0.737], ["Si", 0.5656, 0.4855, 0.7502], ["Ga", 0.1718, 0.1278, 0.5804], ["Si", 0.1374, 0.1582, 0.8936], ["O", 0.8769, 0.483, 0.3908], ["N", 0.0769, 0.3432, 0.4099], ["O", 0.4071, 0.7884, 0.7429], ["O", 0.2541, 0.6979, 0.6298], ["Ga", 0.9779, 0.3091, 0.9621], ["O", 0.4597, 0.2039, 0.7942], ["O", 0.6546, 0.2562, 0.6232], ["O", 0.1792, 0.8306, 0.7901], ["N", 0.3409, 0.9942, 0.7984], ["O", 0.0821, 0.6417, 0.7341], ["O", 0.635, 0.6812, 0.0172], ["Si", 0.5087, 0.7361, 0.0435], ["O", 0.9063, 0.0092, 0.8144], ["N", 0.3982, 0.6531, 0.0653], ["N", 0.2313, 0.8584, 0.0825], ["Si", 0.7641, 0.191, 0.578], ["Ga", 0.6178, 0.2229, 0.7735], ["O", 0.9022, 0.6631, 0.5967], ["O", 0.4772, 0.2736, 0.4903], ["Ga", 0.746, 0.5568, 0.368], ["O", 0.9664, 0.8536, 0.9735], ["O", 0.4755, 0.8341, 0.9467], ["N", 0.8563, 0.666, 0.086], ["N", 0.1444, 0.2258, 0.0211], ["Si", 0.7522, 0.0004, 0.2264], ["Ga", 0.2627, 0.3192, 0.0472], ["Ga", 0.8152, 0.8124, 0.0364], ["O", 0.2596, 0.0778, 0.1392], ["Si", 0.5255, 0.8903, 0.244], ["Ga", 0.4416, 0.3525, 0.8548], ["Ga", 0.046, 0.9056, 0.5818], ["Ga", 0.9859, 0.1122, 0.7067], ["N", 0.832, 0.2626, 0.4828], ["N", 0.3222, 0.155, 0.611], ["N", 0.6478, 0.42, 0.3757], ["Si", 0.3487, 0.1331, 0.7509], ["Ga", 0.7254, 0.6845, 0.8163], ["O", 0.2505, 0.4393, 0.144], ["N", 0.7005, 0.1209, 0.8601], ["Si", 0.2969, 0.9508, 0.1741], ["N", 0.6827, 0.5694, 0.2204], ["N", 0.4717, 0.6857, 0.5499], ["O", 0.6807, 0.7184, 0.6611], ["O", 0.0448, 0.0395, 0.1207], ["O", 0.4817, 0.5721, 0.3314], ["Ga", 0.1181, 0.5077, 0.1201], ["Si", 0.174, 0.6848, 0.4986], ["O", 0.5054, 0.4298, 0.1676], ["O", 0.1242, 0.2203, 0.2341], ["O", 0.8348, 0.022, 0.3379], ["Si", 0.7898, 0.2282, 0.1194], ["O", 0.8315, 0.3391, 0.8815], ["O", 0.4307, 0.9622, 0.1722], ["Si", 0.3822, 0.7667, 0.6118], ["Si", 0.8165, 0.9904, 0.4678], ["Si", 0.9061, 0.8818, 0.8479], ["O", 0.7794, 0.8636, 0.4678], ["N", 0.3686, 0.3833, 0.9753], ["O", 0.6333, 0.9659, 0.2714], ["O", 0.3448, 0.8773, 0.5388], ["O", 0.0488, 0.5564, 0.2501], ["N", 0.119, 0.0107, 0.6774]]}, "run_times": ["r²SCAN and HSE06 on the channel's crystal in our DFT code (8 atoms): 8 s on 16 vCPUs (Intel Xeon).", "melt, quench and vibrations of the glass with PET-MAD, 6 runs (126 atoms): 2,041 to 3,072 s each on 4 vCPUs (AMD EPYC).", "r²SCAN relaxation of the glass in our DFT code, 6 runs (126 atoms): 145 to 223 s each on 16 vCPUs (AMD EPYC).", "levels of the glass in our DFT code, once with HSE06 and twice with dielectric-dependent PBE0, 6 runs (126 atoms): 369 to 1,123 s each on 16 vCPUs (AMD EPYC, Intel Xeon).", "melt and quench of the insulator on the channel with PET-MAD, 10 runs (299 atoms): 1,164 to 3,188 s each on 16 vCPUs (AMD EPYC).", "r²SCAN relaxation of the stack in our DFT code, 10 runs (395 atoms): 195 to 670 s each on 16 vCPUs (AMD EPYC, Intel Xeon)."]}